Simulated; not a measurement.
{"formula": "BaHf(BO3)2", "space_group": "R-3c", "property": "point defect", "of": {"defect": "La on Ba's site"}, "method": {"name": "r²SCAN supercell at one k-point, searched from several starting structures in PBEsol, corrected for its size, and set against HSE06's band edges", "program": "VASP 6.6.1, with our DFT code for the band edges and the permittivity, and pydefect 0.10.1 for the correction", "known_error": "Twenty donors' levels were 0.15 eV from measured ones on average, but the seven deeper than 0.1 eV were 0.4 off and the worst 1.4; formation energies were 0.5 eV off for Schottky and Frenkel pairs, nearly all in halides, and a like calculation of neutral oxygen vacancies was 0.8 eV off."}, "notes": ["Charges from +1 to −3 were calculated, in a supercell of 80 atoms whose images lie 10.3 Å apart. There, at one mean-value k-point, away from Γ, VASP relaxed 19 defect structures with PBEsol, and then, with r²SCAN, the best at each charge that the defect held. A relaxation stops, often at its first step in the second functional, once it is predicted to gain under 4 meV more in the first or 8 meV in the second, and that gain is counted. One that runs out of steps may have up to 50 meV left. The size correction (after Kumagai and Oba) uses a static permittivity of 11.3 to 12.9 by axis.", "The band edges are HSE06's, by our DFT code, 6.6 eV apart. Aligned by the mean electrostatic potential, HSE06's valence-band top lies 0.81 eV below r²SCAN's, and its conduction-band bottom 0.39 eV above r²SCAN's, whose gap is 5.40 eV with the supercell's settings. These values leave out spin–orbit coupling, which narrows the ground state's gap by 0.02 eV. Unless it is said below, a deep level stays put while those edges move, so its depth changes by that edge's shift.", "This La has its usual valence at a charge of +1, so at −1 and −3 the last electrons may be trapped on the host's atoms beside it. Only the nearest neighbours are listed, so longer bonds may be left out.", "The remaining notes are on the crystal's structure and ground state.", "The gap in r²SCAN is typically 20 to 30% too narrow, by our tests."], "caution": "Some of these results are doubtful; see the notes after them.", "values": {"stable_charges": null, "transition_levels": null}, "structure": {"cell": {"a": 5.155, "c": 33.952}, "sites": [["Ba", "6a", 0, 0, 0.25], ["Hf", "6b", 0, 0, 0], ["B", "12c", 0, 0, 0.1312], ["O", "36f", 0.0334, 0.4593, 0.2971]], "relaxed_in": "r²SCAN", "starting_structure": "a measured one from the Crystallography Open Database"}, "ground_state": {"method": "r²SCAN", "program": "our DFT code", "energy_above_hull_meV_per_atom": 0, "magnetic_order": "none"}, "notes_on_the_results": {"notes": ["The defect's levels aren't settled, since at a charge of 0 and −1 a run didn't finish or didn't settle.", "The study goes on without counting those runs of the defect, so none of the numbers below is settled. As the Fermi level rises through the gap, the defect's charge goes from +1 to −1, then −3. (+1/−1) lies 5.36 eV above the valence-band top and 1.24 eV below the conduction-band bottom. It takes more than one electron at once (negative U), and there the charge 0 lies 0.13 eV higher. (−1/−3) lies 5.82 eV above the valence-band top and 0.78 eV below the conduction-band bottom. It takes more than one electron at once (negative U), and there the charge −2 lies 0.18 eV higher. A missing state could only deepen the donor level.", "At a charge of +1, it has 12 O at 2.61 to 3.28 Å and 6 B at 3.32 to 3.35 Å, where Ba had 12 O at 2.79 to 3.29 Å and 6 B at 3.39 Å. At a charge of −1, it has 7 O at 2.49 to 3.29 Å and 4 B at 3.05 to 3.51 Å, where Ba had 12 O at 2.79 to 3.29 Å and 6 B at 3.39 Å (of which 2 B are now 3.62 to 3.82 Å away and 5 O are now 3.07 to 3.73 Å away), and lies 0.6 Å off the site. At a charge of −3, it has 7 O at 2.28 to 3.39 Å and 4 B at 2.99 to 3.50 Å, where Ba had 12 O at 2.79 to 3.29 Å and 6 B at 3.39 Å (of which 2 B are now 3.61 to 3.93 Å away and 5 O are now 3.10 to 3.91 Å away), and lies 0.6 Å off the site.", "Formation energy, not settled: 0.10 eV with the Fermi level in mid-gap (−3.20 eV at the valence-band top and −0.64 eV at the conduction-band bottom), under the conditions of growth that favour the defect most, with chemical potentials, counted from the elements at 0 K, of −3.75 eV for La and −3.27 eV for Ba, in equilibrium with solid HfO₂ from the Materials Project, solid HfB₂ from the Materials Project, solid LaBO₃ from the Materials Project and solid La₄B₁₄O₂₇ from the Materials Project. Where the energy is below zero, the defect would form until it had moved the Fermi level.", "At a charge of −1 the defect can capture a hole from the valence-band top, which frees 5.22 eV. Its luminescence isn't settled, since its levels aren't, so these numbers are only for information. The atoms then move, by 5.8 amu^½ Å in mass-weighted distance, and give 1.65 eV to phonons, so the emission peaks at 3.57 eV. Of that relaxation, 0.33 eV is the correction for the cell's size, mostly for the ions' polarisation beyond it. The motion and its forces are only those within the cell. By the forces that set off that motion, the phonons' mean energy is 75 meV, and so the Huang–Rhys factor is 22. That makes the band 0.83 eV wide at half its height in the cold, and 0.88 eV at 300 K. The two states' parabolas cross 1.9 eV up, which is the classical barrier to capture without light. Any error in HSE06's gap passes into these energies. This capture is at the level (0/−1), 5.22 eV above the valence-band top and 1.37 eV below the conduction-band bottom. That isn't among the levels above, since the state at a charge of 0 misses being stable by 0.13 eV where it comes nearest. In that state, with one unpaired electron and 57% of the atoms' spin on one La, it has 11 O at 2.59 to 3.45 Å and 6 B at 3.16 to 3.57 Å, where Ba had 12 O at 2.79 to 3.29 Å and 6 B at 3.39 Å (of which 1 O is now 3.51 Å away), and lies 0.3 Å off the site.", "At a charge of 0 and −1 at least one starting structure didn't settle, or rearranged the whole cell, and is left out. Where La has a partly filled d or f shell, its levels are less sure, since r²SCAN misplaces such a shell.", "The remaining notes are on the crystal's structure and ground state.", "The crystal's relaxation began in space group R3c with 20 atoms in the primitive cell, and ended within 0.03 Å of the higher symmetry of space group R-3c."]}, "run_times": {"this_property": ["Our DFT code, r²SCAN single point, 2 runs (20 atoms): 16 s (49 k-points) and 29 s (196 k-points) on 4 vCPUs (Intel Xeon).", "Our DFT code, HSE06 single point with band energies (20 atoms, 25 k-points, bands at 1 k-point): 49 s on 16 vCPUs (AMD EPYC).", "Our DFT code, r²SCAN single point with band energies (20 atoms, 100 k-points, bands at 4 k-points): 16 s on 4 vCPUs (AMD EPYC).", "Our DFT code, r²SCAN DFPT Γ-point phonons, permittivity and Born charges with their ground state (20 atoms, 49 k-points, further k-points of its own for the field's response): 3.3 min on 4 vCPUs (Intel Xeon 6975P-C).", "pydefect, finite-size charge corrections, 20 runs: 1 to 3 s each on 4 vCPUs, summing to 44 s.", "Its runs, timed or not, include those on the perfect crystal, and any on an element, but not those behind its hull of competing phases."]}}